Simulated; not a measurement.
{"formula": "C15H16N4O4", "space_group": "C222_1", "property": "Bader charges", "method": {"name": "r²SCAN+rVV10, with Bader's analysis of the density", "program": "our DFT code", "known_error": "In our tests on over 100 crystals, our DFT code's and VASP's mean charges of an element differed by 0.01 e in the median, and by about 0.3 e at most, in perchlorates, where our DFT code's match a calculation with all the electrons."}, "notes": ["Sites are numbered by element in the order of the structure's list, and are given only where an element's atoms differ by 0.05 e or more.", "A Bader charge is not an oxidation state: in a salt it's usually smaller, and in an alloy it also counts how the atoms share the space.", "Our own script averages the atoms' charges, and gives any maximum of the density on a bond between two like atoms of a non-metal or metalloid to those atoms.", "The remaining notes are on the crystal's structure and ground state.", "In a crystal of molecules, the gap in r²SCAN+rVV10 was typically 35 to 45% narrower than by G₀W₀ in our tests."], "values": {"mean_charges_e": {"C": 0.28, "H": 0.26, "O": -1.24, "N": -0.84}, "charges_of_unlike_sites_e": {"C1": 2.0, "C2": 0.63, "C3": -0.03, "C4": -0.04, "C5": -0.02, "C6": -0.05, "C7": 0.01, "C8": 0.58, "H1": 0.63, "H2": 0.08, "H3": 0.05, "H4": 0.05, "H5": 0.51, "H6": 0.64, "H7": 0.05, "H8": 0.08, "O1": -1.27, "O2": -1.28, "O3": -1.21, "N1": -0.81, "N2": -0.88}, "mean_basin_volumes_Å3": {"C": 9.9, "H": 5.0, "O": 17.3, "N": 12.5}}, "structure": {"cell": {"a": 4.522, "b": 11.986, "c": 26.071}, "sites": [["C", "4b", 0, 0.1797, 0.25], ["C", "8c", -0.0186, 0.245, 0.8436], ["C", "8c", 0.0785, 0.2413, 0.4485], ["C", "8c", 0.103, 0.1264, 0.456], ["C", "8c", 0.0603, 0.0527, 0.0736], ["C", "8c", 0.112, 0.2814, 0.0887], ["C", "8c", 0.2202, 0.2912, 0.6193], ["C", "8c", 0.2509, 0.4074, 0.6117], ["H", "8c", 0.0225, 0.4409, 0.8352], ["H", "8c", 0.0035, 0.1541, 0.842], ["H", "8c", 0.045, 0.0368, 0.9321], ["H", "8c", 0.2076, 0.298, 0.4718], ["H", "8c", 0.1449, 0.3277, 0.2817], ["H", "8c", 0.1729, 0.5032, 0.2471], ["H", "8c", 0.2524, 0.0948, 0.4851], ["H", "8c", 0.1297, 0.3703, 0.0955], ["O", "4b", 0, 0.0763, 0.25], ["O", "4b", 0, 0.4542, 0.25], ["O", "8c", 0.1022, 0.4822, 0.6401], ["N", "8c", 0.1354, 0.3086, 0.8137], ["N", "8c", 0.1755, 0.2426, 0.2811]], "relaxed_in": "r²SCAN+rVV10", "starting_structure": "a measured one from the Crystallography Open Database"}, "ground_state": {"method": "r²SCAN+rVV10", "program": "our DFT code", "energy_above_hull_meV_per_atom": 229, "magnetic_order": "none"}, "notes_on_the_results": {"notes": ["The remaining notes are on the crystal's structure and ground state.", "Its volume ends 7% smaller than in the measured structure from which it began. The calculation leaves out thermal and zero-point expansion."]}, "run_times": {"this_property": ["Our DFT code, r²SCAN+rVV10 single point with Bader charges (78 atoms, 96 k-points): 85 s on 16 vCPUs (Intel Xeon)."]}}